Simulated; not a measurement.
{"formula": "CsPuCl6", "space_group": "C2/m", "property": "magnetic ground state among collinear orders", "method": {"name": "r²SCAN+rVV10", "program": "dft", "known_error": "On compounds of Ce, Yb and the actinides in our tests, it told rightly whether a magnet has a net moment or is an antiferromagnet in 29 of 41, and gave moments to 30 of 43 that have no magnetic order."}, "notes": ["The moments are spins alone, and a site's is that within a sphere whose radius is about 0.4 of its atom's shortest bond.", "A label such as Cl2 counts that element's sites, in the structure's order.", "The values with spin–orbit coupling rest on a further run, with no atom moved and the spins started along c. All the others leave it out. A small change in an actinide's spin doesn't show that the coupling matters little.", "A partly filled 5f shell has several states in r²SCAN, and a calculation can end in one that is up to 0.1 eV per atom above the lowest, with another gap and another ranking of the magnetic orders. An order of the 5f electrons can distort a crystal far more here than it really does: in our tests it strained a cubic one by 3.5%.", "The moments on plutonium are the spins alone, without the orbital moment, which opposes the spin and is usually as large or larger. The real moments on plutonium, and their order, may be quite different, or they may vanish.", "r²SCAN puts the filled 5f levels of plutonium too high and the empty ones too low, so the real gap may be much wider than r²SCAN's, as it was by 1.5 to 2 eV in our tests of three dioxides."], "caution": "Some of these results are doubtful; see the notes after them.", "values": {"magnetic_order": "antiferromagnetic", "kind_of_order_is_decided_in_this_method": true, "net_moment_μB_per_formula_unit": 0.0, "site_moments_μB": {"Pu": [3.15, -3.15], "Cl2": [0.06, -0.06], "Cl1": [0.05, -0.05]}, "with_spin_orbit": {"sizes_of_spin_moments_μB": {"Pu": 2.94}}, "without_it_on_the_same_k_points": {"sizes_of_spin_moments_μB": {"Pu": 3.15}}, "list_of_orders_from_another_structure_or_filling": [{"order": "the ground state's order (spins opposed in 2/3 of the Pu–Pu pairs at 7.00 Å and all at 7.15 Å)", "energy_meV_per_magnetic_atom": -1.6}, {"order": "spins opposed in 2/3 of the Pu–Pu pairs at 7.00 Å and none at 7.15 Å", "energy_meV_per_magnetic_atom": -1.4}, {"order": "parallel spins", "energy_meV_per_magnetic_atom": 0}, {"order": "spins opposed in none of the Pu–Pu pairs at 7.00 Å and all at 7.15 Å", "energy_meV_per_magnetic_atom": 0.5}]}, "structure": {"cell": {"a": 12.117, "b": 7.01, "c": 7.153, "beta": 118.25}, "sites": [["Cs", "2a", 0, 0, 0], ["Pu", "2d", 0, 0.5, 0.5], ["Cl", "4i", 0.3962, 0, 0.7306], ["Cl", "8j", 0.1494, 0.2485, 0.7306]], "relaxed_in": "r²SCAN+rVV10", "starting_structure": "a calculated one from the Alexandria database"}, "ground_state": {"method": "r²SCAN+rVV10", "program": "dft", "energy_above_hull_meV_per_atom": 67}, "notes_on_the_results": {"notes": ["By their coarse meshes of k-points, the list's energies can be several meV off.", "The runs in the list of orders had another structure, spin state or filling of the orbitals than the ground state, so their energies don't measure the coupling of its spins.", "The crystal's relaxation began in space group R-3m with 8 atoms in the primitive cell, and didn't keep that symmetry.", "Spins are opposed in 2/3 of the Pu–Pu pairs at 7.00 Å and in all at 7.15 Å. With its spins parallel, the net moment is 3.00 μB per formula unit, which counts the spin outside the spheres too.", "This is the lowest state found from 11 collinear starts. The list's distances and energies, per Pu, are from rougher runs with fewer k-points, on one structure close to the final one. With the two compared states relaxed and with the full k-points, this state lies 1.6 meV per Pu below parallel spins.", "The starting structure's symmetry leaves electrons in a partly filled degenerate level, so strains that split it were tried too, and led to this state.", "Parallel spins gain 381 meV per Pu on leaving the crystal's symmetry, under which the electrons share a degenerate level's orbitals equally. That comes from filling some of those orbitals rather than others, together with the distortion, and mostly from the filling if the atoms hardly move. The comparison of the orders allows for it.", "Spin–orbit coupling, which the search of orders leaves out, splits an f shell's levels by itself, so the real crystal may gain nothing by distorting."]}}